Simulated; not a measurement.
{"material": "amorphous Ta₀.₈Si₀.₂O₂.₄ on 4H-SiC", "family": "amorphous insulators on GaN and silicon carbide", "design": {"channel": "4H-SiC", "host": "Ta", "guest": "Si", "share": 0.2, "nitrogen": 0}, "what": "one periodic stack of amorphous Ta₀.₈Si₀.₂O₂.₄ and 4H-SiC(0001), with two interfaces", "formula": "Ta24C120H24O84Si126", "method": "Quenched from the melt with the learned potential PET-MAD, and partly relaxed in r²SCAN with the channel's inner planes held. The barriers use this stack's line-up, HSE06 edges for the channel, and dielectric-dependent PBE0 edges for the vibrating glass. The channel is two mirrored halves, whose backs are capped with hydrogen and face each other across a gap.", "check_against_measurements": {"summary": "Barriers for holes were compared with 18 photoemission values from three groups, mostly of simple oxides on GaN. A change of insulator within one group's values was 0.63 eV off, against 1.03 eV for predicting no change, but among the metal oxides alone it was hardly better than predicting no change. Barriers for electrons failed the same check (1.6 eV off, no better than no change), and oxynitrides, the interface's own dipole and the other properties are unchecked.", "properties": {"barrier for holes": {"bar": "missed, with an error in a change of 0.63 eV, where 0.5 was allowed and predicting no change gives 1.03", "least_change_taken_as_resolved": "0.65 eV"}}, "failed": {"barrier for electrons": "an error in a change of 1.63 eV, against a bar of 0.50 and 1.60 for predicting no change"}}, "known_limit": "Against 12 measured cases on GaN and SiC, ten of this method's conduction edges were within about 0.8 eV, as often high as low. MgO's was about 3 eV too low, and that of an oxide of Al and Ti 1.5 eV too high. So a change in the barrier for electrons between insulators was no better than predicting none.", "caveats": ["By our own rule, a cell is partly crystallised if its cations' strongest Bragg peak is over half a perfect crystal's. Glassy ones have 0.15 to 0.4 of it, and some lie between.", "The hybrid's gaps of these glasses can miss those of real films by about 2 eV either way. Silica's is 9.9 eV against a measured 8.9 (Afanas'ev and Stesmans, 2000), and MgO's barriers on GaN are 2.3 eV for holes and 0.1 for electrons, against a measured 1.2 and 2.8 (Supardan and colleagues, 2019)."], "quench_ps": 13.8, "partly_crystallised": false, "strongest_bragg_peak_of_the_cations": 0.295, "barriers_ev": {"electrons": 0.797, "holes": 2.118}, "r2scan_gap_at_one_k_point_ev": 1.552, "largest_force_left_ev_angstrom": 0.121, "structure_from_learned_potential": {"lattice_angstrom": [[9.228, 5.328, 0.0], [-9.228, 5.328, 0.0], [0.0, 0.0, 47.578]], "sites_fractional": [["Si", 0.996, 0.502, 0.5761], ["Si", 0.1681, 0.8364, 0.569], ["Si", 0.9998, 0.0062, 0.5757], ["Si", 0.173, 0.3412, 0.5774], ["Si", 0.3375, 0.6677, 0.5763], ["Si", 0.3305, 0.1726, 0.5765], ["Si", 0.5025, 0.503, 0.5752], ["Si", 0.6663, 0.84, 0.5769], ["Si", 0.5051, 0.0124, 0.578], ["Si", 0.6749, 0.34, 0.5759], ["Si", 0.8364, 0.6669, 0.5761], ["Si", 0.8402, 0.1699, 0.5771], ["C", 0.1689, 0.6687, 0.5636], ["C", 0.3351, 0.0054, 0.5637], ["C", 0.1666, 0.1719, 0.5626], ["C", 0.3362, 0.5038, 0.5618], ["C", 0.4991, 0.84, 0.564], ["C", 0.5022, 0.3341, 0.5634], ["C", 0.6706, 0.6727, 0.5638], ["C", 0.8329, 0.0019, 0.5623], ["C", 0.6721, 0.1707, 0.5635], ["C", 0.835, 0.5043, 0.5608], ["C", 0.0014, 0.8375, 0.5631], ["C", 0.0042, 0.3383, 0.5636], ["Si", 0.1669, 0.666, 0.5227], ["Si", 0.3345, 0.0016, 0.5227], ["Si", 0.1666, 0.1685, 0.5232], ["Si", 0.3335, 0.5003, 0.5229], ["Si", 0.5003, 0.8348, 0.5237], ["Si", 0.5003, 0.3336, 0.5234], ["Si", 0.6672, 0.6677, 0.5236], ["Si", 0.8329, 0.0005, 0.5231], ["Si", 0.6682, 0.1672, 0.5236], ["Si", 0.8329, 0.5, 0.5225], ["Si", 0.9994, 0.8338, 0.5225], ["Si", 0.0004, 0.3337, 0.5237], ["C", 0.1667, 0.5, 0.5099], ["C", 0.3333, 0.8333, 0.5099], ["C", 0.1667, 1.0, 0.5099], ["C", 0.3333, 0.3333, 0.5099], ["C", 0.5, 0.6667, 0.5099], ["C", 0.5, 0.1667, 0.5099], ["C", 0.6667, 0.5, 0.5099], ["C", 0.8333, 0.8333, 0.5099], ["C", 0.6667, 1.0, 0.5099], ["C", 0.8333, 0.3333, 0.5099], ["C", 0.0, 0.6667, 0.5099], ["C", 0.0, 0.1667, 0.5099], ["Si", 0.1667, 0.5, 0.4701], ["Si", 0.3333, 0.8333, 0.4701], ["Si", 0.1667, 1.0, 0.4701], ["Si", 0.3333, 0.3333, 0.4701], ["Si", 0.5, 0.6667, 0.4701], ["Si", 0.5, 0.1667, 0.4701], ["Si", 0.6667, 0.5, 0.4701], ["Si", 0.8333, 0.8333, 0.4701], ["Si", 0.6667, 1.0, 0.4701], ["Si", 0.8333, 0.3333, 0.4701], ["Si", 0.0, 0.6667, 0.4701], ["Si", 0.0, 0.1667, 0.4701], ["C", 0.1667, 0.6667, 0.4569], ["C", 0.3333, 0.0, 0.4569], ["C", 0.1667, 0.1667, 0.4569], ["C", 0.3333, 0.5, 0.4569], ["C", 0.5, 0.8333, 0.4569], ["C", 0.5, 0.3333, 0.4569], ["C", 0.6667, 0.6667, 0.4569], ["C", 0.8333, 0.0, 0.4569], ["C", 0.6667, 0.1667, 0.4569], ["C", 0.8333, 0.5, 0.4569], ["C", 0.0, 0.8333, 0.4569], ["C", 0.0, 0.3333, 0.4569], ["Si", 0.1667, 0.6667, 0.4172], ["Si", 0.3333, 0.0, 0.4172], ["Si", 0.1667, 0.1667, 0.4172], ["Si", 0.3333, 0.5, 0.4172], ["Si", 0.5, 0.8333, 0.4172], ["Si", 0.5, 0.3333, 0.4172], ["Si", 0.6667, 0.6667, 0.4172], ["Si", 0.8333, 0.0, 0.4172], ["Si", 0.6667, 0.1667, 0.4172], ["Si", 0.8333, 0.5, 0.4172], ["Si", 0.0, 0.8333, 0.4172], ["Si", 0.0, 0.3333, 0.4172], ["C", 1.0, 0.5, 0.4041], ["C", 0.1667, 0.8333, 0.4041], ["C", 0.0, 0.0, 0.4041], ["C", 0.1667, 0.3333, 0.4041], ["C", 0.3333, 0.6667, 0.4041], ["C", 0.3333, 0.1667, 0.4041], ["C", 0.5, 0.5, 0.4041], ["C", 0.6667, 0.8333, 0.4041], ["C", 0.5, 1.0, 0.4041], ["C", 0.6667, 0.3333, 0.4041], ["C", 0.8333, 0.6667, 0.4041], ["C", 0.8333, 0.1667, 0.4041], ["Si", 1.0, 0.5, 0.3643], ["Si", 0.1667, 0.8333, 0.3643], ["Si", 0.0, 0.0, 0.3643], ["Si", 0.1667, 0.3333, 0.3643], ["Si", 0.3333, 0.6667, 0.3643], ["Si", 0.3333, 0.1667, 0.3643], ["Si", 0.5, 0.5, 0.3643], ["Si", 0.6667, 0.8333, 0.3643], ["Si", 0.5, 1.0, 0.3643], ["Si", 0.6667, 0.3333, 0.3643], ["Si", 0.8333, 0.6667, 0.3643], ["Si", 0.8333, 0.1667, 0.3643], ["C", 0.1667, 0.6667, 0.351], ["C", 0.3333, 0.0, 0.351], ["C", 0.1667, 0.1667, 0.351], ["C", 0.3333, 0.5, 0.351], ["C", 0.5, 0.8333, 0.351], ["C", 0.5, 0.3333, 0.351], ["C", 0.6667, 0.6667, 0.351], ["C", 0.8333, 0.0, 0.351], ["C", 0.6667, 0.1667, 0.351], ["C", 0.8333, 0.5, 0.351], ["C", 0.0, 0.8333, 0.351], ["C", 0.0, 0.3333, 0.351], ["H", 0.1667, 0.6667, 0.3286], ["H", 0.3333, 0.0, 0.3286], ["H", 0.1667, 0.1667, 0.3286], ["H", 0.3333, 0.5, 0.3286], ["H", 0.5, 0.8333, 0.3286], ["H", 0.5, 0.3333, 0.3286], ["H", 0.6667, 0.6667, 0.3286], ["H", 0.8333, 0.0, 0.3286], ["H", 0.6667, 0.1667, 0.3286], ["H", 0.8333, 0.5, 0.3286], ["H", 0.0, 0.8333, 0.3286], ["H", 0.0, 0.3333, 0.3286], ["Si", 0.9991, 0.5009, 0.0004], ["Si", 0.1659, 0.8326, 0.0014], ["Si", 0.9988, 0.0037, 0.0], ["Si", 0.1692, 0.3343, 0.0003], ["Si", 0.3336, 0.6667, 0.001], ["Si", 0.3329, 0.163, 0.9983], ["Si", 0.4969, 0.5005, 0.9985], ["Si", 0.6697, 0.839, 0.9991], ["Si", 0.4983, 0.0013, 0.9998], ["Si", 0.669, 0.3375, 0.9988], ["Si", 0.8315, 0.666, 0.9997], ["Si", 0.8336, 0.1668, 0.9995], ["C", 0.1661, 0.6663, 0.0134], ["C", 0.3322, 0.9995, 0.0138], ["C", 0.1691, 0.1672, 0.0126], ["C", 0.3338, 0.501, 0.0141], ["C", 0.5005, 0.8351, 0.0126], ["C", 0.4991, 0.3332, 0.0113], ["C", 0.6651, 0.6677, 0.0119], ["C", 0.8335, 0.0022, 0.0142], ["C", 0.6665, 0.1687, 0.0121], ["C", 0.8335, 0.5011, 0.0138], ["C", 0.9988, 0.8343, 0.0125], ["C", 0.0007, 0.3345, 0.0126], ["Si", 0.1665, 0.6664, 0.0532], ["Si", 0.3332, 0.0003, 0.053], ["Si", 0.1674, 0.1668, 0.0525], ["Si", 0.3338, 0.5002, 0.0531], ["Si", 0.5005, 0.8338, 0.0526], ["Si", 0.4997, 0.3332, 0.052], ["Si", 0.6661, 0.6668, 0.0522], ["Si", 0.8332, 0.0003, 0.053], ["Si", 0.6667, 0.1671, 0.0523], ["Si", 0.8331, 0.4999, 0.053], ["Si", 0.9995, 0.8336, 0.0527], ["Si", 0.9999, 0.3333, 0.0526], ["C", 0.1667, 0.5, 0.066], ["C", 0.3333, 0.8333, 0.066], ["C", 0.1667, 1.0, 0.066], ["C", 0.3333, 0.3333, 0.066], ["C", 0.5, 0.6667, 0.066], ["C", 0.5, 0.1667, 0.066], ["C", 0.6667, 0.5, 0.066], ["C", 0.8333, 0.8333, 0.066], ["C", 0.6667, 1.0, 0.066], ["C", 0.8333, 0.3333, 0.066], ["C", 0.0, 0.6667, 0.066], ["C", 0.0, 0.1667, 0.066], ["Si", 0.1667, 0.5, 0.1058], ["Si", 0.3333, 0.8333, 0.1058], ["Si", 0.1667, 1.0, 0.1058], ["Si", 0.3333, 0.3333, 0.1058], ["Si", 0.5, 0.6667, 0.1058], ["Si", 0.5, 0.1667, 0.1058], ["Si", 0.6667, 0.5, 0.1058], ["Si", 0.8333, 0.8333, 0.1058], ["Si", 0.6667, 1.0, 0.1058], ["Si", 0.8333, 0.3333, 0.1058], ["Si", 0.0, 0.6667, 0.1058], ["Si", 0.0, 0.1667, 0.1058], ["C", 0.1667, 0.6667, 0.1191], ["C", 0.3333, 0.0, 0.1191], ["C", 0.1667, 0.1667, 0.1191], ["C", 0.3333, 0.5, 0.1191], ["C", 0.5, 0.8333, 0.1191], ["C", 0.5, 0.3333, 0.1191], ["C", 0.6667, 0.6667, 0.1191], ["C", 0.8333, 0.0, 0.1191], ["C", 0.6667, 0.1667, 0.1191], ["C", 0.8333, 0.5, 0.1191], ["C", 0.0, 0.8333, 0.1191], ["C", 0.0, 0.3333, 0.1191], ["Si", 0.1667, 0.6667, 0.1588], ["Si", 0.3333, 0.0, 0.1588], ["Si", 0.1667, 0.1667, 0.1588], ["Si", 0.3333, 0.5, 0.1588], ["Si", 0.5, 0.8333, 0.1588], ["Si", 0.5, 0.3333, 0.1588], ["Si", 0.6667, 0.6667, 0.1588], ["Si", 0.8333, 0.0, 0.1588], ["Si", 0.6667, 0.1667, 0.1588], ["Si", 0.8333, 0.5, 0.1588], ["Si", 0.0, 0.8333, 0.1588], ["Si", 0.0, 0.3333, 0.1588], ["C", 1.0, 0.5, 0.1719], ["C", 0.1667, 0.8333, 0.1719], ["C", 0.0, 0.0, 0.1719], ["C", 0.1667, 0.3333, 0.1719], ["C", 0.3333, 0.6667, 0.1719], ["C", 0.3333, 0.1667, 0.1719], ["C", 0.5, 0.5, 0.1719], ["C", 0.6667, 0.8333, 0.1719], ["C", 0.5, 1.0, 0.1719], ["C", 0.6667, 0.3333, 0.1719], ["C", 0.8333, 0.6667, 0.1719], ["C", 0.8333, 0.1667, 0.1719], ["Si", 1.0, 0.5, 0.2117], ["Si", 0.1667, 0.8333, 0.2117], ["Si", 0.0, 0.0, 0.2117], ["Si", 0.1667, 0.3333, 0.2117], ["Si", 0.3333, 0.6667, 0.2117], ["Si", 0.3333, 0.1667, 0.2117], ["Si", 0.5, 0.5, 0.2117], ["Si", 0.6667, 0.8333, 0.2117], ["Si", 0.5, 1.0, 0.2117], ["Si", 0.6667, 0.3333, 0.2117], ["Si", 0.8333, 0.6667, 0.2117], ["Si", 0.8333, 0.1667, 0.2117], ["C", 0.1667, 0.6667, 0.2249], ["C", 0.3333, 0.0, 0.2249], ["C", 0.1667, 0.1667, 0.2249], ["C", 0.3333, 0.5, 0.2249], ["C", 0.5, 0.8333, 0.2249], ["C", 0.5, 0.3333, 0.2249], ["C", 0.6667, 0.6667, 0.2249], ["C", 0.8333, 0.0, 0.2249], ["C", 0.6667, 0.1667, 0.2249], ["C", 0.8333, 0.5, 0.2249], ["C", 0.0, 0.8333, 0.2249], ["C", 0.0, 0.3333, 0.2249], ["H", 0.1667, 0.6667, 0.2474], ["H", 0.3333, 0.0, 0.2474], ["H", 0.1667, 0.1667, 0.2474], ["H", 0.3333, 0.5, 0.2474], ["H", 0.5, 0.8333, 0.2474], ["H", 0.5, 0.3333, 0.2474], ["H", 0.6667, 0.6667, 0.2474], ["H", 0.8333, 0.0, 0.2474], ["H", 0.6667, 0.1667, 0.2474], ["H", 0.8333, 0.5, 0.2474], ["H", 0.0, 0.8333, 0.2474], ["H", 0.0, 0.3333, 0.2474], ["O", 0.1847, 0.3472, 0.9663], ["O", 0.1555, 0.4643, 0.9204], ["Ta", 0.1234, 0.3165, 0.8933], ["Si", 0.8319, 0.508, 0.6265], ["O", 0.6531, 0.6109, 0.746], ["O", 0.0367, 0.7945, 0.8627], ["Ta", 0.1468, 0.6054, 0.732], ["O", 0.7714, 0.5583, 0.6978], ["Ta", 0.0384, 0.4684, 0.8321], ["Ta", 0.9569, 0.1126, 0.6401], ["Ta", 0.5719, 0.05, 0.8382], ["O", 0.2034, 0.9166, 0.8054], ["Ta", 0.9682, 0.2775, 0.7749], ["O", 0.0971, 0.201, 0.8583], ["O", 0.3293, 0.5949, 0.7251], ["O", 0.6861, 0.8641, 0.9653], ["O", 0.8316, 0.6518, 0.9655], ["O", 0.4661, 0.8884, 0.8633], ["O", 0.1735, 0.8294, 0.9662], ["O", 0.6156, 0.2283, 0.8189], ["O", 0.8994, 0.3842, 0.8025], ["Ta", 0.8425, 0.0121, 0.9413], ["O", 0.6192, 0.466, 0.9043], ["O", 0.9744, 0.6305, 0.7427], ["Si", 0.2938, 0.1646, 0.644], ["Si", 0.662, 0.2448, 0.7514], ["Ta", 0.444, 0.5165, 0.7353], ["O", 0.6055, 0.7316, 0.8738], ["O", 0.0623, 0.1826, 0.7567], ["O", 0.8402, 0.4367, 0.8503], ["O", 0.2269, 0.4933, 0.6628], ["O", 0.3145, 0.1672, 0.61], ["O", 0.329, 0.1346, 0.9638], ["Ta", 0.0315, 0.788, 0.8241], ["Ta", 0.7011, 0.3722, 0.8807], ["Ta", 0.776, 0.5377, 0.7358], ["O", 0.4927, 0.5036, 0.6088], ["O", 0.5063, 0.0499, 0.6113], ["O", 0.9102, 0.9348, 0.8728], ["Ta", 0.5204, 0.8375, 0.8975], ["O", 0.1229, 0.6626, 0.8273], ["Si", 0.5028, 0.0693, 0.646], ["O", 0.5464, 0.9488, 0.6552], ["O", 0.3366, 0.6501, 0.6106], ["O", 0.4992, 0.4732, 0.7004], ["O", 0.262, 0.2434, 0.7951], ["O", 0.7934, 0.9517, 0.6561], ["O", 0.8542, 0.6579, 0.6097], ["O", 0.4105, 0.5524, 0.7764], ["O", 0.9496, 0.1668, 0.8073], ["O", 0.9999, 0.4122, 0.713], ["O", 0.3412, 0.0452, 0.6533], ["Ta", 0.3612, 0.4369, 0.8078], ["O", 0.1017, 0.4647, 0.7621], ["O", 0.4531, 0.6438, 0.9138], ["O", 0.8364, 0.1583, 0.9654], ["O", 0.8589, 0.1638, 0.6109], ["O", 0.2681, 0.7921, 0.7542], ["O", 0.3257, 0.3801, 0.9009], ["O", 0.152, 0.6566, 0.6939], ["Ta", 0.9881, 0.8475, 0.8993], ["O", 0.6895, 0.36, 0.9645], ["O", 0.1741, 0.9683, 0.9149], ["O", 0.1333, 0.124, 0.6543], ["O", 0.9688, 0.2628, 0.6627], ["O", 0.478, 0.9981, 0.9657], ["Ta", 0.3651, 0.5231, 0.6354], ["O", 0.9889, 0.014, 0.9663], ["O", 0.396, 0.4854, 0.8475], ["O", 0.692, 0.5099, 0.6468], ["O", 0.5996, 0.2244, 0.6626], ["Ta", 0.7094, 0.4327, 0.8145], ["O", 0.2316, 0.0469, 0.758], ["O", 0.9918, 0.008, 0.6092], ["O", 0.7049, 0.3607, 0.6093], ["O", 0.8543, 0.8565, 0.9232], ["O", 0.1753, 0.4345, 0.8141], ["Ta", 0.6016, 0.3992, 0.6766], ["O", 0.5825, 0.1779, 0.8717], ["O", 0.5478, 0.4466, 0.8047], ["O", 0.7069, 0.393, 0.7703], ["O", 0.4754, 0.5006, 0.9643], ["O", 0.3266, 0.6546, 0.9663], ["O", 0.666, 0.3262, 0.7218], ["O", 0.4641, 0.9551, 0.8056], ["O", 0.3838, 0.8772, 0.9169], ["Ta", 0.9316, 0.0511, 0.841], ["O", 0.4052, 0.3306, 0.6554], ["O", 0.9613, 0.9227, 0.8189], ["O", 0.9812, 0.5131, 0.6093], ["O", 0.9348, 0.6604, 0.9136], ["O", 0.7423, 0.0454, 0.8423], ["Si", 0.2148, 0.1876, 0.7625], ["O", 0.8644, 0.6308, 0.8078], ["O", 0.5085, 0.1052, 0.7572], ["Ta", 0.8486, 0.5102, 0.9427], ["Ta", 0.3196, 0.5086, 0.9431], ["O", 0.1933, 0.3552, 0.6116], ["O", 0.6526, 0.8544, 0.6106], ["Ta", 0.335, 0.9575, 0.7751], ["O", 0.3351, 0.3168, 0.7426], ["O", 0.6333, 0.4733, 0.8538], ["O", 0.6878, 0.9814, 0.9123], ["O", 0.9888, 0.1625, 0.9147], ["O", 0.7902, 0.2051, 0.7555], ["O", 0.9042, 0.4921, 0.6565], ["O", 0.9911, 0.5086, 0.9653], ["Si", 0.6261, 0.8596, 0.6444], ["Ta", 0.3123, 0.9678, 0.9428], ["O", 0.061, 0.4177, 0.8693], ["Ta", 0.5131, 0.5334, 0.8802], ["Ta", 0.0412, 0.4613, 0.6754], ["O", 0.5238, 0.6903, 0.6532], ["O", 0.8097, 0.3734, 0.9119]]}, "structure_after_r2scan": {"lattice_angstrom": [[9.228, 5.328, 0.0], [-9.228, 5.328, 0.0], [0.0, 0.0, 47.578]], "sites_fractional": [["Si", 0.9957, 0.5001, 0.576], ["Si", 0.1677, 0.835, 0.5692], ["Si", 0.9985, 0.0033, 0.5753], ["Si", 0.1718, 0.3385, 0.577], ["Si", 0.3363, 0.6657, 0.5762], ["Si", 0.3292, 0.1695, 0.576], ["Si", 0.5019, 0.5013, 0.5752], ["Si", 0.665, 0.8375, 0.5768], ["Si", 0.5038, 0.0097, 0.5775], ["Si", 0.6737, 0.3384, 0.5759], ["Si", 0.8364, 0.6655, 0.5762], ["Si", 0.839, 0.1675, 0.5769], ["C", 0.1683, 0.6671, 0.5636], ["C", 0.3347, 0.0036, 0.5632], ["C", 0.1655, 0.1696, 0.5624], ["C", 0.3357, 0.5022, 0.5618], ["C", 0.4983, 0.8379, 0.5639], ["C", 0.5014, 0.3326, 0.5634], ["C", 0.6701, 0.6711, 0.5639], ["C", 0.8315, 0.9997, 0.5622], ["C", 0.6713, 0.1694, 0.5636], ["C", 0.8343, 0.5025, 0.5608], ["C", 0.0008, 0.8357, 0.5629], ["C", 0.0032, 0.3364, 0.5636], ["Si", 0.1669, 0.666, 0.5226], ["Si", 0.3341, 0.0009, 0.5225], ["Si", 0.1663, 0.1681, 0.5231], ["Si", 0.3336, 0.5, 0.5229], ["Si", 0.5, 0.8344, 0.5237], ["Si", 0.5002, 0.3333, 0.5235], ["Si", 0.6673, 0.6674, 0.5237], ["Si", 0.8326, 0.0001, 0.5231], ["Si", 0.6682, 0.1669, 0.5236], ["Si", 0.8327, 0.4997, 0.5225], ["Si", 0.9994, 0.8335, 0.5224], ["Si", 0.0002, 0.3333, 0.5237], ["C", 0.1667, 0.5, 0.5099], ["C", 0.3333, 0.8333, 0.5099], ["C", 0.1667, 1.0, 0.5099], ["C", 0.3333, 0.3333, 0.5099], ["C", 0.5, 0.6667, 0.5099], ["C", 0.5, 0.1667, 0.5099], ["C", 0.6667, 0.5, 0.5099], ["C", 0.8333, 0.8333, 0.5099], ["C", 0.6667, 1.0, 0.5099], ["C", 0.8333, 0.3333, 0.5099], ["C", 0.0, 0.6667, 0.5099], ["C", 0.0, 0.1667, 0.5099], ["Si", 0.1667, 0.5, 0.4701], ["Si", 0.3333, 0.8333, 0.4701], ["Si", 0.1667, 1.0, 0.4701], ["Si", 0.3333, 0.3333, 0.4701], ["Si", 0.5, 0.6667, 0.4701], ["Si", 0.5, 0.1667, 0.4701], ["Si", 0.6667, 0.5, 0.4701], ["Si", 0.8333, 0.8333, 0.4701], ["Si", 0.6667, 1.0, 0.4701], ["Si", 0.8333, 0.3333, 0.4701], ["Si", 0.0, 0.6667, 0.4701], ["Si", 0.0, 0.1667, 0.4701], ["C", 0.1667, 0.6667, 0.4569], ["C", 0.3333, 0.0, 0.4569], ["C", 0.1667, 0.1667, 0.4569], ["C", 0.3333, 0.5, 0.4569], ["C", 0.5, 0.8333, 0.4569], ["C", 0.5, 0.3333, 0.4569], ["C", 0.6667, 0.6667, 0.4569], ["C", 0.8333, 0.0, 0.4569], ["C", 0.6667, 0.1667, 0.4569], ["C", 0.8333, 0.5, 0.4569], ["C", 0.0, 0.8333, 0.4569], ["C", 0.0, 0.3333, 0.4569], ["Si", 0.1667, 0.6667, 0.4172], ["Si", 0.3333, 0.0, 0.4172], ["Si", 0.1667, 0.1667, 0.4172], ["Si", 0.3333, 0.5, 0.4172], ["Si", 0.5, 0.8333, 0.4172], ["Si", 0.5, 0.3333, 0.4172], ["Si", 0.6667, 0.6667, 0.4172], ["Si", 0.8333, 0.0, 0.4172], ["Si", 0.6667, 0.1667, 0.4172], ["Si", 0.8333, 0.5, 0.4172], ["Si", 0.0, 0.8333, 0.4172], ["Si", 0.0, 0.3333, 0.4172], ["C", 1.0, 0.5, 0.4041], ["C", 0.1667, 0.8333, 0.4041], ["C", 0.0, 0.0, 0.4041], ["C", 0.1667, 0.3333, 0.4041], ["C", 0.3333, 0.6667, 0.4041], ["C", 0.3333, 0.1667, 0.4041], ["C", 0.5, 0.5, 0.4041], ["C", 0.6667, 0.8333, 0.4041], ["C", 0.5, 1.0, 0.4041], ["C", 0.6667, 0.3333, 0.4041], ["C", 0.8333, 0.6667, 0.4041], ["C", 0.8333, 0.1667, 0.4041], ["Si", 1.0, 0.5, 0.3643], ["Si", 0.1667, 0.8333, 0.3643], ["Si", 0.0, 0.0, 0.3643], ["Si", 0.1667, 0.3333, 0.3643], ["Si", 0.3333, 0.6667, 0.3643], ["Si", 0.3333, 0.1667, 0.3643], ["Si", 0.5, 0.5, 0.3643], ["Si", 0.6667, 0.8333, 0.3643], ["Si", 0.5, 1.0, 0.3643], ["Si", 0.6667, 0.3333, 0.3643], ["Si", 0.8333, 0.6667, 0.3643], ["Si", 0.8333, 0.1667, 0.3643], ["C", 0.1667, 0.6667, 0.351], ["C", 0.3333, 0.0, 0.351], ["C", 0.1667, 0.1667, 0.351], ["C", 0.3333, 0.5, 0.351], ["C", 0.5, 0.8333, 0.351], ["C", 0.5, 0.3333, 0.351], ["C", 0.6667, 0.6667, 0.351], ["C", 0.8333, 0.0, 0.351], ["C", 0.6667, 0.1667, 0.351], ["C", 0.8333, 0.5, 0.351], ["C", 0.0, 0.8333, 0.351], ["C", 0.0, 0.3333, 0.351], ["H", 0.1667, 0.6667, 0.3286], ["H", 0.3333, 0.0, 0.3286], ["H", 0.1667, 0.1667, 0.3286], ["H", 0.3333, 0.5, 0.3286], ["H", 0.5, 0.8333, 0.3286], ["H", 0.5, 0.3333, 0.3286], ["H", 0.6667, 0.6667, 0.3286], ["H", 0.8333, 0.0, 0.3286], ["H", 0.6667, 0.1667, 0.3286], ["H", 0.8333, 0.5, 0.3286], ["H", 0.0, 0.8333, 0.3286], ["H", 0.0, 0.3333, 0.3286], ["Si", 0.9964, 0.4971, 0.0004], ["Si", 0.1654, 0.8293, 0.0016], ["Si", 0.9981, 0.9997, 0.0008], ["Si", 0.1669, 0.3305, 0.0008], ["Si", 0.3316, 0.6627, 0.0012], ["Si", 0.3316, 0.1594, 0.9987], ["Si", 0.496, 0.4967, 0.9992], ["Si", 0.6681, 0.8347, 0.9999], ["Si", 0.4979, 0.9979, 0.0003], ["Si", 0.6665, 0.3325, 0.9995], ["Si", 0.8297, 0.6615, 0.9999], ["Si", 0.8325, 0.1632, 0.9999], ["C", 0.1644, 0.6627, 0.0133], ["C", 0.3314, 0.9964, 0.014], ["C", 0.168, 0.1642, 0.0129], ["C", 0.3323, 0.4977, 0.0142], ["C", 0.4989, 0.8313, 0.0127], ["C", 0.4976, 0.3297, 0.0117], ["C", 0.6642, 0.6645, 0.0122], ["C", 0.8325, 0.9989, 0.0145], ["C", 0.6658, 0.1652, 0.0124], ["C", 0.8316, 0.4974, 0.014], ["C", 0.9979, 0.8305, 0.0125], ["C", 0.9991, 0.3315, 0.0127], ["Si", 0.1661, 0.6657, 0.0531], ["Si", 0.333, 0.9997, 0.0532], ["Si", 0.1674, 0.1663, 0.0527], ["Si", 0.3334, 0.4997, 0.0532], ["Si", 0.5, 0.833, 0.0527], ["Si", 0.4993, 0.3325, 0.0522], ["Si", 0.666, 0.6661, 0.0524], ["Si", 0.833, 0.9998, 0.0532], ["Si", 0.6666, 0.1665, 0.0525], ["Si", 0.8328, 0.4993, 0.0531], ["Si", 0.9993, 0.8327, 0.0527], ["Si", 0.9996, 0.3329, 0.0527], ["C", 0.1667, 0.5, 0.066], ["C", 0.3333, 0.8333, 0.066], ["C", 0.1667, 1.0, 0.066], ["C", 0.3333, 0.3333, 0.066], ["C", 0.5, 0.6667, 0.066], ["C", 0.5, 0.1667, 0.066], ["C", 0.6667, 0.5, 0.066], ["C", 0.8333, 0.8333, 0.066], ["C", 0.6667, 1.0, 0.066], ["C", 0.8333, 0.3333, 0.066], ["C", 0.0, 0.6667, 0.066], ["C", 0.0, 0.1667, 0.066], ["Si", 0.1667, 0.5, 0.1058], ["Si", 0.3333, 0.8333, 0.1058], ["Si", 0.1667, 1.0, 0.1058], ["Si", 0.3333, 0.3333, 0.1058], ["Si", 0.5, 0.6667, 0.1058], ["Si", 0.5, 0.1667, 0.1058], ["Si", 0.6667, 0.5, 0.1058], ["Si", 0.8333, 0.8333, 0.1058], ["Si", 0.6667, 1.0, 0.1058], ["Si", 0.8333, 0.3333, 0.1058], ["Si", 0.0, 0.6667, 0.1058], ["Si", 0.0, 0.1667, 0.1058], ["C", 0.1667, 0.6667, 0.1191], ["C", 0.3333, 0.0, 0.1191], ["C", 0.1667, 0.1667, 0.1191], ["C", 0.3333, 0.5, 0.1191], ["C", 0.5, 0.8333, 0.1191], ["C", 0.5, 0.3333, 0.1191], ["C", 0.6667, 0.6667, 0.1191], ["C", 0.8333, 0.0, 0.1191], ["C", 0.6667, 0.1667, 0.1191], ["C", 0.8333, 0.5, 0.1191], ["C", 0.0, 0.8333, 0.1191], ["C", 0.0, 0.3333, 0.1191], ["Si", 0.1667, 0.6667, 0.1588], ["Si", 0.3333, 0.0, 0.1588], ["Si", 0.1667, 0.1667, 0.1588], ["Si", 0.3333, 0.5, 0.1588], ["Si", 0.5, 0.8333, 0.1588], ["Si", 0.5, 0.3333, 0.1588], ["Si", 0.6667, 0.6667, 0.1588], ["Si", 0.8333, 0.0, 0.1588], ["Si", 0.6667, 0.1667, 0.1588], ["Si", 0.8333, 0.5, 0.1588], ["Si", 0.0, 0.8333, 0.1588], ["Si", 0.0, 0.3333, 0.1588], ["C", 1.0, 0.5, 0.1719], ["C", 0.1667, 0.8333, 0.1719], ["C", 0.0, 0.0, 0.1719], ["C", 0.1667, 0.3333, 0.1719], ["C", 0.3333, 0.6667, 0.1719], ["C", 0.3333, 0.1667, 0.1719], ["C", 0.5, 0.5, 0.1719], ["C", 0.6667, 0.8333, 0.1719], ["C", 0.5, 1.0, 0.1719], ["C", 0.6667, 0.3333, 0.1719], ["C", 0.8333, 0.6667, 0.1719], ["C", 0.8333, 0.1667, 0.1719], ["Si", 1.0, 0.5, 0.2117], ["Si", 0.1667, 0.8333, 0.2117], ["Si", 0.0, 0.0, 0.2117], ["Si", 0.1667, 0.3333, 0.2117], ["Si", 0.3333, 0.6667, 0.2117], ["Si", 0.3333, 0.1667, 0.2117], ["Si", 0.5, 0.5, 0.2117], ["Si", 0.6667, 0.8333, 0.2117], ["Si", 0.5, 1.0, 0.2117], ["Si", 0.6667, 0.3333, 0.2117], ["Si", 0.8333, 0.6667, 0.2117], ["Si", 0.8333, 0.1667, 0.2117], ["C", 0.1667, 0.6667, 0.2249], ["C", 0.3333, 0.0, 0.2249], ["C", 0.1667, 0.1667, 0.2249], ["C", 0.3333, 0.5, 0.2249], ["C", 0.5, 0.8333, 0.2249], ["C", 0.5, 0.3333, 0.2249], ["C", 0.6667, 0.6667, 0.2249], ["C", 0.8333, 0.0, 0.2249], ["C", 0.6667, 0.1667, 0.2249], ["C", 0.8333, 0.5, 0.2249], ["C", 0.0, 0.8333, 0.2249], ["C", 0.0, 0.3333, 0.2249], ["H", 0.1667, 0.6667, 0.2474], ["H", 0.3333, 0.0, 0.2474], ["H", 0.1667, 0.1667, 0.2474], ["H", 0.3333, 0.5, 0.2474], ["H", 0.5, 0.8333, 0.2474], ["H", 0.5, 0.3333, 0.2474], ["H", 0.6667, 0.6667, 0.2474], ["H", 0.8333, 0.0, 0.2474], ["H", 0.6667, 0.1667, 0.2474], ["H", 0.8333, 0.5, 0.2474], ["H", 0.0, 0.8333, 0.2474], ["H", 0.0, 0.3333, 0.2474], ["O", 0.1797, 0.3397, 0.9667], ["O", 0.1662, 0.4545, 0.9179], ["Ta", 0.1366, 0.2938, 0.8947], ["Si", 0.8334, 0.506, 0.6263], ["O", 0.6426, 0.5695, 0.7467], ["O", 0.0143, 0.7725, 0.8649], ["Ta", 0.1418, 0.5798, 0.7332], ["O", 0.758, 0.514, 0.6993], ["Ta", 0.0388, 0.434, 0.8335], ["Ta", 0.9493, 0.1011, 0.6396], ["Ta", 0.5787, 0.0241, 0.8395], ["O", 0.2066, 0.8872, 0.8104], ["Ta", 0.9627, 0.2519, 0.7778], ["O", 0.1287, 0.1757, 0.8613], ["O", 0.3224, 0.5684, 0.7269], ["O", 0.6845, 0.8573, 0.9659], ["O", 0.8252, 0.641, 0.9658], ["O", 0.4737, 0.8597, 0.8637], ["O", 0.1767, 0.826, 0.9664], ["O", 0.6126, 0.2032, 0.8213], ["O", 0.9026, 0.3768, 0.8027], ["Ta", 0.842, 0.0039, 0.9427], ["O", 0.6386, 0.447, 0.9083], ["O", 0.9641, 0.5911, 0.7447], ["Si", 0.2873, 0.1565, 0.6432], ["Si", 0.6536, 0.2093, 0.7558], ["Ta", 0.4329, 0.4842, 0.7373], ["O", 0.6188, 0.7093, 0.8774], ["O", 0.0457, 0.1387, 0.7638], ["O", 0.839, 0.4067, 0.8517], ["O", 0.2224, 0.4854, 0.6626], ["O", 0.3087, 0.1581, 0.6095], ["O", 0.3274, 0.1282, 0.9642], ["Ta", 0.0263, 0.761, 0.827], ["Ta", 0.7083, 0.3429, 0.8831], ["Ta", 0.7649, 0.495, 0.7378], ["O", 0.4921, 0.5013, 0.6089], ["O", 0.5028, 0.0438, 0.611], ["O", 0.9079, 0.9283, 0.8751], ["Ta", 0.5228, 0.8228, 0.8997], ["O", 0.1018, 0.6298, 0.834], ["Si", 0.4967, 0.0605, 0.6453], ["O", 0.5398, 0.9401, 0.6549], ["O", 0.333, 0.6456, 0.6106], ["O", 0.4875, 0.4433, 0.7016], ["O", 0.2638, 0.2332, 0.7988], ["O", 0.7868, 0.9417, 0.6564], ["O", 0.8568, 0.6563, 0.6098], ["O", 0.4167, 0.5296, 0.7776], ["O", 0.9904, 0.2098, 0.8157], ["O", 0.9997, 0.3912, 0.7128], ["O", 0.3357, 0.0379, 0.6529], ["Ta", 0.3712, 0.4265, 0.8111], ["O", 0.0967, 0.4264, 0.7627], ["O", 0.4588, 0.6339, 0.916], ["O", 0.8353, 0.1514, 0.9657], ["O", 0.8558, 0.1577, 0.6109], ["O", 0.2547, 0.7576, 0.7575], ["O", 0.3396, 0.3642, 0.9053], ["O", 0.1489, 0.6418, 0.6962], ["Ta", 0.9863, 0.8366, 0.902], ["O", 0.6814, 0.3468, 0.9651], ["O", 0.1761, 0.9592, 0.9151], ["O", 0.1269, 0.1141, 0.6539], ["O", 0.9643, 0.2535, 0.6621], ["O", 0.4804, 0.9949, 0.9661], ["Ta", 0.3599, 0.5155, 0.6347], ["O", 0.9897, 0.0077, 0.967], ["O", 0.405, 0.4625, 0.8518], ["O", 0.6938, 0.5128, 0.647], ["O", 0.5946, 0.2169, 0.6617], ["Ta", 0.7116, 0.4083, 0.8173], ["O", 0.2253, 0.0206, 0.764], ["O", 0.9872, 0.0001, 0.6089], ["O", 0.7039, 0.3594, 0.6095], ["O", 0.8521, 0.8427, 0.9255], ["O", 0.2166, 0.4681, 0.8189], ["Ta", 0.5949, 0.3903, 0.6747], ["O", 0.5914, 0.1465, 0.8742], ["O", 0.5548, 0.4328, 0.8085], ["O", 0.6949, 0.3595, 0.7736], ["O", 0.4752, 0.4928, 0.965], ["O", 0.3235, 0.6472, 0.9664], ["O", 0.6719, 0.2875, 0.7257], ["O", 0.4664, 0.9278, 0.8072], ["O", 0.3908, 0.8702, 0.9177], ["Ta", 0.9506, 0.0432, 0.8439], ["O", 0.3975, 0.324, 0.6537], ["O", 0.9749, 0.9183, 0.8207], ["O", 0.9809, 0.5084, 0.6094], ["O", 0.9391, 0.6515, 0.9152], ["O", 0.752, 0.0251, 0.8399], ["Si", 0.2078, 0.1611, 0.7674], ["O", 0.8585, 0.6114, 0.81], ["O", 0.4964, 0.0737, 0.76], ["Ta", 0.8366, 0.4963, 0.9428], ["Ta", 0.3188, 0.4989, 0.9442], ["O", 0.1915, 0.3504, 0.6114], ["O", 0.6487, 0.8485, 0.6106], ["Ta", 0.3284, 0.9247, 0.7786], ["O", 0.3143, 0.285, 0.7448], ["O", 0.6361, 0.4437, 0.8576], ["O", 0.6934, 0.9717, 0.9127], ["O", 0.0004, 0.1473, 0.9166], ["O", 0.7753, 0.1625, 0.7618], ["O", 0.9035, 0.4873, 0.6565], ["O", 0.9831, 0.5002, 0.9655], ["Si", 0.6198, 0.8506, 0.6442], ["Ta", 0.3163, 0.9645, 0.9435], ["O", 0.0401, 0.3573, 0.8694], ["Ta", 0.5256, 0.5137, 0.8838], ["Ta", 0.0373, 0.4498, 0.6754], ["O", 0.5187, 0.6822, 0.6534], ["O", 0.8256, 0.3585, 0.9135]]}, "definitions": "The barrier for holes is the channel's valence edge less the insulator's, and that for electrons is the insulator's conduction edge less the channel's. By our own rule, the glass's valence edge passes over one filled level for every 20 anions, which in oxides usually puts it 0.2 to 0.7 eV under the highest, and with nitrogen can put it further. Its conduction edge passes over up to as many empty levels that are spread over fewer than ten atoms.", "run_times": ["r²SCAN and HSE06 on the channel's crystal (8 atoms): 8 s on 16 vCPUs (Intel Xeon).", "melt, quench and vibrations of the glass with PET-MAD, 6 runs (102 atoms): 1,055 to 2,287 s each on 4 vCPUs (AMD EPYC, Intel Xeon).", "r²SCAN relaxation of the glass in the DFT code, 6 runs (102 atoms): 179 to 364 s each on 16 vCPUs (AMD EPYC, Intel Xeon).", "levels of the glass in the DFT code, once with HSE06 and twice with dielectric-dependent PBE0, 6 runs (102 atoms): 189 to 661 s each on 16 vCPUs (AMD EPYC, Intel Xeon).", "melt and quench of the insulator on the channel with PET-MAD, 10 runs (282 atoms): 726 to 1,433 s each on 16 vCPUs (AMD EPYC, Intel Xeon).", "r²SCAN relaxation of the stack in the DFT code, 10 runs (378 atoms): 248 to 568 s each on 16 vCPUs (AMD EPYC, Intel Xeon)."]}